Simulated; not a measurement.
{"formula": "Y4CS", "space_group": "P2/m", "property": "orbital make-up of the electronic states", "method": {"name": "r²SCAN, with Löwdin's projections of the states", "program": "our DFT code", "known_error": "In our tests on 61 crystals, our DFT code and VASP agreed within 0.05 eV on a centre and 1 point on a share nine times in ten, but another choice of orbitals often changes a share by 10 to 60% of itself, and typically moves a centre by 0.1 eV, or by 0.3 for an early metal's d and 0.7 for a metal's p."}, "notes": ["Our DFT code projects the states on free atoms' orbitals, made orthogonal by Löwdin's method, and our own script averages over energy, so counts and shares are approximate.", "A shell's centre is the mean energy of the middle 80% of its filled states, over all its element's atoms, and its marks are the means around their 10% and 90% points. Its count includes its share of the bonds, so a formally empty shell has one too.", "Energies are from the Fermi level, and states are counted down to −17 eV. A shell may have gaps between its marks, so its centre is a mean and needn't be a level. Weight in a distant band can pull a mark far out, and the centre too.", "Densities of states are of both spins, and are converged to about 5%, except beside narrow peaks and in dips. Those at the Fermi level are averaged over about 0.1 eV, so beside a steep edge they take in its tail.", "The rest of the states lies in shells that aren't named, such as most elements' outer s, or in no orbital, as between the atoms. Most metals' empty p shells aren't projected on, so their neighbours' counts and shares take in part of that weight.", "The d shell of Y is wide enough to take in part of the neighbours' states, so its weight in the filled states and at the Fermi level can be too high."], "caution": "The crystal's structure or ground state is in some doubt; see the notes after the results.", "values": {"filled_shells": {"Y 4d": {"electrons_per_atom": 2.0, "centre_eV": -1.98, "lower_mark_eV": null, "upper_mark_eV": -0.3}, "C 2p": {"electrons_per_atom": 3.3, "centre_eV": -2.3, "lower_mark_eV": -2.9, "upper_mark_eV": -1.4}, "S 3p": {"electrons_per_atom": 4.6, "centre_eV": -5.12, "lower_mark_eV": -5.6, "upper_mark_eV": -3.9}}, "states_at_the_fermi_level_per_eV_per_atom": 0.4, "mean_states_per_eV_per_atom_in_ranges_from_the_fermi_level": {"−1.5 to 0 eV": 0.62, "−0.3 to 0 eV": 0.61, "0 to 0.3 eV": 0.37, "0 to 1.5 eV": 0.66}, "shares_at_the_fermi_level_percent": {"Y 4d": 84, "C 2p": 3, "S 3p": 1, "the rest": 12}, "states_at_the_fermi_level_per_eV_per_atom_of_its_element": {"Y 4d": 0.5, "C 2p": 0.071, "S 3p": 0.023}}, "structure": {"cell": {"a": 6.391, "b": 3.728, "c": 6.555, "beta": 107.61}, "sites": [["Y", "2m", 0.2398, 0, 0.7692], ["Y", "2n", 0.232, 0.5, 0.2107], ["C", "1a", 0, 0, 0], ["S", "1f", 0, 0.5, 0.5]], "relaxed_in": "r²SCAN", "starting_structure": "a calculated one from the Alexandria database"}, "ground_state": {"method": "r²SCAN", "program": "our DFT code", "energy_above_hull_meV_per_atom": 58, "magnetic_order": "antiferromagnetic"}, "notes_on_the_results": {"notes": ["Part of Y 4d lies far down, among the s bands, which pull its lower mark down to −7.2 eV, so that isn't given as a value.", "Within 1.5 eV of the Fermi level the density of states, per eV and atom and averaged over about 0.1 eV, is highest (0.88) at −0.55 eV. It stays above half of that from −1.33 to −0.03 eV. Within 1.5 eV of the Fermi level it is lowest (0.32) at the lower end of that range.", "The remaining notes are on the crystal's structure and ground state.", "Only some starts reach its moments, and DFT often gives such a metal moments that the real one lacks, so this one's may not be real."]}, "run_times": {"this_property": ["Our DFT code, r²SCAN single point with density of states (12 atoms, 200 k-points, 1,134-point k-mesh for the density of states, spin-polarised): 93 s on 16 vCPUs (AMD EPYC)."]}}